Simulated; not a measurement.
{"formula": "As4S3", "space_group": "Pnma", "property": "the elastic constants, and the bulk, shear and Young's moduli", "method": {"name": "small strains, starting from the crystal as relaxed in BLYP", "program": "our DFT code", "run_in": "BLYP", "as_run": ["Our DFT code strained the relaxed crystal, in BLYP."], "by_quantity": ["elastic constant C₁₁, elastic constant C₁₂, elastic constant C₁₃, elastic constant C₃₃, elastic constant C₄₄, elastic constant C₆₆: BLYP; from a calculation that gave no moduli"], "in_general": "The cell is strained slightly along each independent direction, its atoms are relaxed, and the elastic constants are read from the stresses, in the ground state's own method and magnetic order. The moduli are Hill's means for a dense polycrystal at 0 K. They say how a perfect crystal gives at first, and nothing of when it yields or breaks. Our DFT code, VASP or ABINIT gives the forces and stresses, and our own scripts fit the constants to them. Outside our DFT code they also relax the atoms, and they correct VASP's stress for its cutoff.", "caveats": ["Another known form has the same space group, so a measurement may be of that."]}, "notes": ["Our DFT code strained the relaxed crystal, in BLYP."], "caution": "Some of these results are doubtful; see the notes after them.", "values": {"bulk_modulus_in_GPa": null, "shear_modulus_in_GPa": null, "Young's_modulus_in_GPa": null}, "structure": {"cell": {"a": 14.813, "b": 13.334, "c": 16.783}, "sites": [["As", "4c", -0.1102, 0.25, 0.0856], ["As", "4c", 0.1591, 0.25, 0.4852], ["As", "8d", 0.2125, 0.6541, 0.8183], ["S", "4c", 0.3067, 0.25, 0.5269], ["S", "8d", 0.1674, 0.1195, 0.3961]], "relaxed_in": "BLYP", "starting_structure": "a measured one from the Crystallography Open Database"}, "notes_on_the_results": {"notes": ["Elastic constants in GPa (atoms relaxed under strains of about 1%, x along a and y in the plane of a and b): C₁₁ = 0.0, C₁₂ = 0.0, C₁₃ = 0.0, C₂₂ = 0.0, C₂₃ = 0.0, C₃₃ = 0.0, C₄₄ = 0.0, C₅₅ = 0.0, C₆₆ = 0.0.", "No moduli are given, since the strain ε₆ costs too little to tell whether the crystal is mechanically stable."], "on_the_method": {"caveats": ["Its layers, chains or molecules are all but unbound in this functional, so its volume probably depends on where the relaxation stopped."]}}, "run_times": {"this_calculation": ["Our DFT code, BLYP relaxation in a fixed cell for the elastic constants, 7 runs (28 atoms, 8 k-points): from 13 s (1 step) to 3.1 min (6 steps) on 16 vCPUs, summing to 8.3 min."]}}